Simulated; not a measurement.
{"formula": "FeInF6", "space_group": "R-3", "property": "relaxed structure and formation energy", "method": {"name": "r²SCAN+U (U = 2.5 eV on Fe)", "program": "dft", "known_error": "On oxides and halides with a U in our tests, it missed measured formation enthalpies by 0.03 eV per atom and volumes by 1% on average. Its competing phases and elements may have used any of our builds. Put on one zero, their energies agreed within 0.13 meV per atom in nine of ten, but about one magnetic run in fifty ended in another state."}, "notes": ["A learned potential took the relaxation's first steps, and DFT finished it. No distortion of lower symmetry was looked for, except any that an order of spins or orbitals brings, so the crystal may be unstable against one.", "The hull is built from a list of measured and predicted phases of these elements, in the same method. Most of those were relaxed by a learned potential and then loosely by DFT, which in a few left the potential's cell as it was.", "The energies of the metals with a U, and of O₂, F₂ and Cl₂, each have a shift that is fitted to measured formation enthalpies.", "In our tests on fluorides of Cr and Co, the method favoured the metal's higher valence by about 0.2 eV per metal atom, which bears on the energy above the hull.", "The formation energy is relative to Fe's fitted energy, tetragonal In and F₂'s fitted energy.", "Its gap is called direct or indirect in the zone of the magnetic cell, which is twice as large as the crystal's primitive cell and folds its bands.", "In our tests on five chlorides and bromides, the gap in r²SCAN with a U was up to 1.5 eV too narrow. We have tested no fluoride, whose gap may be several eV too narrow.", "r²SCAN+U can choose the wrong magnetic order, or give one to a crystal that really has none."], "structure": {"cell": {"a": 5.188, "c": 14.01}, "sites": [["Fe", "3a", 0, 0, 0], ["In", "3b", 0, 0, 0.5], ["F", "18f", 0.0138, 0.3813, 0.747]], "relaxed_in": "r²SCAN+U (U = 2.5 eV on Fe)", "before_relaxation": {"source": "a calculated one, made by putting other elements into a structure from the Materials Project or the Crystallography Open Database and relaxing it with the learned potential PET-OMat", "space_group": "R-3", "cell": {"a": 5.425, "c": 14.021}, "sites": [["Fe", "3a", 0, 0, 0], ["In", "3b", 0, 0, 0.5], ["F", "18f", 0.0141, 0.4058, 0.747]]}}, "values": {"formation_energy_eV_per_atom": -2.722, "energy_above_hull_meV_per_atom": 7, "band_gap_eV": 3.85, "gap_is_direct": false, "least_direct_gap_eV": 3.9, "density_g_per_cm3": 4.34, "volume_Å3_per_atom": 13.6, "magnetic_order": "antiferromagnetic", "kind_of_order_is_decided_in_this_method": true, "net_moment_μB_per_formula_unit": 0.0, "dimensions_of_bonding": 3, "is_polar": false, "nearest_neighbours_Å": {"Fe–F": 1.94, "In–F": 2.08}, "neighbours": {"Fe": "6 F at 1.94 Å [FeF₆ octahedron]", "In": "6 F at 2.08 Å [InF₆ octahedron]", "F": "1 Fe at 1.94 Å and 1 In at 2.08 Å (Fe–F–In 142°)"}, "shortest_distances_of_other_pairs_Å": {"Fe–In": 3.8}, "lowest_mixture_of_other_formulas": [{"formula": "FeF3", "space_group": "R-3c", "share_of_atoms": 0.5, "formation_energy_eV_per_atom": -2.638, "structure_is_from": "the Materials Project"}, {"formula": "InF3", "space_group": "R-3c", "share_of_atoms": 0.5, "formation_energy_eV_per_atom": -2.82, "structure_is_from": "the Materials Project"}], "energy_above_that_mixture_meV_per_atom": 7}, "notes_on_the_results": {"notes": ["Through its 6 F, Fe shares corners with 6 In. Through its 6 F, In shares corners with 6 Fe.", "Another structure of this formula, one from Alexandria in space group R-3 too, lies 2 meV per atom above the crystal, which counts as a tie, and its volume is about 4% larger.", "Occupations of the d shells' natural orbitals, out of 1 for each spin, with U = 2.5 eV on Fe: Fe, majority 0.99 × 5 and minority 0.19 × 2, 0.08, 0.07 × 2."]}, "run_times": {"relaxation_and_ground_state": ["r²SCAN+U single point, 9 runs: from 5 s (8 atoms, 98 k-points, light settings) to 16 s (8 atoms, 432 k-points, spin-polarised) on 4 vCPUs (AMD EPYC), summing to 80 s.", "r²SCAN+U single point, 3 runs (16 atoms, spin-polarised): from 6 s (64 k-points, light settings) to 18 s (216 k-points) on 16 vCPUs (AMD EPYC), summing to 31 s.", "r²SCAN+U relaxation (8 atoms, 98 k-points, spin-polarised, 7 steps): 16 s on 4 vCPUs (AMD EPYC).", "r²SCAN+U single point with band energies, 2 runs (16 atoms, 216 k-points, spin-polarised): 21 s (bands at 60 k-points) and 30 s (bands at 156 k-points) on 16 vCPUs (AMD EPYC).", "Together these used 28 vCPU-minutes."]}}